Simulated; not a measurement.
{"formula": "MgAg2In", "space_group": "P6_3/mmc", "property": "relaxed structure and formation energy", "method": {"name": "r²SCAN", "program": "dft", "known_error": "On alloys and other crystals with few anions or none in our tests, it missed measured formation enthalpies by 0.05 eV per atom and volumes by 1.5% on average. Its competing phases and elements may have used any of our builds. Put on one zero, their energies agreed within 0.13 meV per atom in nine of ten, but about one magnetic run in fifty ended in another state."}, "notes": ["A learned potential took the relaxation's first steps, and DFT finished it. No distortion of lower symmetry was looked for, except any that an order of spins or orbitals brings, so the crystal may be unstable against one.", "The hull is built from a list of measured and predicted phases of these elements, in the same method. Most of those were relaxed by a learned potential and then loosely by DFT, which in a few left the potential's cell as it was.", "In our tests the cohesive energies of 22 transition metals missed by 0.4 eV per atom on average, and a compound carries its elements' errors in proportion.", "The states at the Fermi level are averaged over about 0.1 eV.", "The formation energy is relative to hcp Mg, fcc Ag and tetragonal In."], "values": {"formation_energy_eV_per_atom": -0.131, "energy_above_hull_meV_per_atom": 27, "cohesive_energy_eV_per_atom": 2.59, "band_gap_eV": 0.0, "states_at_fermi_level_per_eV_per_atom": 0.27, "unenhanced_sommerfeld_coefficient_mJ_per_K2_per_mol_of_atoms": 0.63, "density_g_per_cm3": 7.33, "volume_Å3_per_atom": 20.1, "magnetic_order": "none", "dimensions_of_bonding": 3, "is_polar": false, "nearest_neighbours_Å": {"Ag–Ag": 2.76, "Ag–In": 2.8, "Mg–Ag": 2.89}, "neighbours": {"Mg": "8 Ag (2 at 2.89 and 6 at 3.03 Å) and 6 In at 3.44 Å", "Ag": "4 Ag (1 at 2.76 and 3 at 3.09 Å), 3 In at 2.80 Å and 4 Mg (1 at 2.89 and 3 at 3.03 Å)", "In": "6 Ag at 2.80 Å and 6 Mg at 3.44 Å"}, "lowest_mixture_of_other_formulas": [{"formula": "Mg2Ag3In", "space_group": "P-3m1", "share_of_atoms": 0.5, "formation_energy_eV_per_atom": -0.178, "structure_is_by_analogy": true}, {"formula": "Mg3Ag7In2", "space_group": "I4/mmm", "share_of_atoms": 0.333, "formation_energy_eV_per_atom": -0.15, "structure_is_from": "Alexandria"}, {"formula": "AgIn2", "space_group": "Fm-3m", "share_of_atoms": 0.167, "formation_energy_eV_per_atom": -0.066, "structure_is_by_analogy": true}], "energy_above_that_mixture_meV_per_atom": 19}, "structure": {"cell": {"a": 4.662, "c": 8.542}, "sites": [["Mg", "2c", "1/3", "2/3", 0.25], ["Ag", "4f", "1/3", "2/3", 0.5883], ["In", "2a", 0, 0, 0]], "relaxed_in": "r²SCAN", "before_relaxation": {"source": "a calculated one from the Open Quantum Materials Database", "space_group": "P6_3/mmc", "cell": {"a": 4.691, "c": 8.553}, "sites": [["Mg", "2c", "1/3", "2/3", 0.25], ["Ag", "4f", "1/3", "2/3", 0.5885], ["In", "2a", 0, 0, 0]]}}, "notes_on_the_results": {"notes": ["The crystal lies 27 meV per atom above another structure of this formula, one from the Materials Project in space group Fm-3m. That structure has a formation energy of −0.159 eV per atom and 18.7 Å³ per atom, and is listed with 4 atoms in its primitive cell. On its own mesh of k-points, that structure's gap is zero in r²SCAN. The Materials Project or the COD lists a sample in that space group.", "The AgIn₂ in the mixture lies 19 meV per atom below a measured form, which is in space group I4/mcm (COD 1509415).", "No lower state came from starting with parallel spins."]}, "run_times": {"relaxation_and_ground_state": ["The learned potential PET-MAD, first guess at the structure, which DFT may not use (8 atoms): 13 s on 4 vCPUs (AMD EPYC).", "r²SCAN single point, 5 runs (8 atoms): from 5 s (256 k-points, light settings) to 18 s (256 k-points, spin-polarised, light settings) on 4 vCPUs (Intel Xeon), summing to 46 s.", "r²SCAN relaxation (8 atoms, 320 k-points, 4 steps): 25 s on 4 vCPUs (Intel Xeon).", "r²SCAN relaxation (8 atoms, 726 k-points, 5 steps): 10 s on 16 vCPUs (Intel Xeon).", "r²SCAN single point with band energies (8 atoms, 405 k-points, bands at 128 k-points): 19 s on 4 vCPUs (Intel Xeon).", "Together these used 9.5 vCPU-minutes."]}}